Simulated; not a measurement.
{"formula": "SrRuF6", "space_group": "C2", "property": "electronic permittivity and Born charges", "method": {"name": "HSE06 perturbation theory, with the ions held, on the structure from r²SCAN, in its magnetic order", "program": "dft", "known_error": "In our tests of HSE06 on 15 magnetic insulators, beside four in which it gave no value or didn't finish, the electronic permittivity was typically 6% from the measured one, and no crystal's mean error was much over 10%, except in two compounds of Eu, whose values were 20 and 51% too high, but no tested crystal had a moment on a 4d or 5d metal."}, "notes": ["The indices and the reflectance, at normal incidence, hold well below the gap and above the vibrations, and the polarisability is by Clausius and Mossotti's relation. A single permittivity is a mean over directions, and the single index and the reflectance follow from the mean electronic permittivity. The principal indices are listed lowest first, and the birefringence is their spread.", "Tensors have x along a and y in the plane of a and b, and a Born tensor is that of the atom at its site's listed position, with a row for each direction of the field. An element's sites are numbered in the structure's order.", "The structure's stability wasn't tested in HSE06.", "The remaining notes are on the crystal's structure and ground state.", "r²SCAN can choose the wrong magnetic order, or give one to a crystal that really has none."], "caution": "Some of these results are doubtful; see the notes after them.", "structure": {"cell": {"a": 11.411, "b": 8.529, "c": 5.687, "beta": 115.77}, "sites": [["Sr", "2a", 0, 0, 0], ["Sr", "2b", 0, 0.3861, 0.5], ["Ru", "4c", 0.2483, 0.2873, 0.2867], ["F", "4c", 0.1223, 0.2454, 0.9233], ["F", "4c", 0.1316, 0.1698, 0.3954], ["F", "4c", 0.1368, 0.8258, 0.3529], ["F", "4c", 0.1416, 0.4585, 0.2753], ["F", "4c", 0.1458, 0.9115, 0.8261], ["F", "4c", 0.1536, 0.6078, 0.7143]], "relaxed_in": "r²SCAN", "starting_structure": "a calculated one from the Alexandria database"}, "values": {"electronic_permittivity": 2.28, "refractive_index": 1.51, "principal_refractive_indices": [1.501, 1.501, 1.53], "birefringence": 0.029, "reflectance_below_the_gap": 0.041, "electronic_polarisability_Å3_per_formula_unit": 8.9, "electronic_permittivity_tensor": [[2.34, 0, 0.01], [0, 2.25, 0], [0.01, 0, 2.25]], "born_charges_e": [{"site": "Sr1", "mean": 2.72, "tensor": [[2.83, 0, 0.11], [0, 2.63, 0], [0.13, 0, 2.69]]}, {"site": "Sr2", "mean": 2.65, "tensor": [[2.95, 0, -0.04], [0, 2.38, 0], [-0.12, 0, 2.61]]}, {"site": "Ru", "mean": 3.74, "tensor": [[3.92, -0.2, 0.03], [-0.25, 3.79, 0.07], [0.07, 0.07, 3.52]]}, {"site": "F1", "mean": -1.1, "tensor": [[-0.72, -0.09, -0.39], [-0.13, -0.71, -0.07], [-0.38, -0.04, -1.87]]}, {"site": "F2", "mean": -1.05, "tensor": [[-1.46, -0.35, 0.2], [-0.4, -1.01, -0.01], [0.19, 0, -0.69]]}, {"site": "F3", "mean": -1.07, "tensor": [[-0.61, 0.09, -0.39], [0.07, -0.69, 0.45], [-0.37, 0.51, -1.9]]}, {"site": "F4", "mean": -0.99, "tensor": [[-1.27, 0.55, 0.11], [0.64, -1.17, -0.07], [0.12, -0.05, -0.53]]}, {"site": "F5", "mean": -1.11, "tensor": [[-1.68, 0.72, 0.48], [0.72, -0.97, -0.32], [0.46, -0.33, -0.67]]}, {"site": "F6", "mean": -1.11, "tensor": [[-1.06, -0.8, -0.09], [-0.88, -1.74, -0.15], [-0.1, -0.11, -0.52]]}]}, "ground_state": {"method": "r²SCAN", "program": "dft", "energy_above_hull_meV_per_atom": 0, "magnetic_order": "antiferromagnetic", "kind_of_order_is_decided_in_this_method": false}, "notes_on_the_results": {"notes": ["Where the gap without exact exchange is narrow or closed, as it is here, HSE06's electronic permittivity can be far off.", "The remaining notes are on the crystal's structure and ground state.", "The crystal's relaxation began in space group P312 with 8 atoms in the primitive cell, and didn't keep that symmetry.", "The magnetic order is undecided, since the lowest states are too close to rank with confidence.", "The gap depends on the order: in r²SCAN and on the same k-points, another state, with a net moment of 2.0 μB per formula unit, has a gap that is 0.06 eV narrower.", "Without a U, the gap in r²SCAN of a compound with moments on an open d shell can be several times too narrow.", "The ground state leaves out spin–orbit coupling, which is strong on Ru, and can change or remove the moments, and with them the order and any gap."]}, "run_times": {"this_property": ["HSE06 single point (32 atoms, 18 k-points, spin-polarised): 2.0 min on 16 vCPUs (Intel Xeon).", "HSE06 DFPT permittivity and Born charges with their ground state (32 atoms, 18 k-points, further k-points of its own for the field's response, spin-polarised): 15 min on 32 vCPUs (Intel Xeon).", "Together these used 8.7 vCPU-hours."]}}